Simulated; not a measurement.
{"formula": "Y3CuSiS7", "space_group": "P6_3", "property": "relaxed structure and formation energy", "method": {"name": "r²SCAN", "program": "dft", "known_error": "On compounds other than oxides and halides in our tests, it missed measured formation enthalpies by 0.06 eV per atom and volumes by 1.6% on average. Its competing phases and elements may have used any of our builds. Put on one zero, their energies agreed within 0.13 meV per atom in nine of ten, but about one magnetic run in fifty ended in another state."}, "notes": ["A learned potential took the relaxation's first steps, and DFT finished it. No distortion of lower symmetry was looked for, except any that an order of spins or orbitals brings, so the crystal may be unstable against one.", "The hull is built from a list of measured and predicted phases of these elements, in the same method. Most of those were relaxed by a learned potential and then loosely by DFT, which in a few left the potential's cell as it was.", "In our tests the cohesive energies of 22 transition metals missed by 0.4 eV per atom on average, and a compound carries its elements' errors in proportion.", "A label such as S1 counts that element's sites, in the structure's order.", "Our list of phases has no other structure of this formula, so none was compared.", "r²SCAN puts Cu's and Ag's filled d levels too high, so such a compound's gap is typically 0.6 to 1.1 eV too narrow, and can close."], "values": {"formation_energy_eV_per_atom": -1.771, "energy_above_hull_meV_per_atom": 0, "cohesive_energy_eV_per_atom": 5.24, "band_gap_eV": 2.06, "gap_is_direct": false, "least_direct_gap_eV": 2.26, "density_g_per_cm3": 4.01, "volume_Å3_per_atom": 20.12, "magnetic_order": "none", "dimensions_of_bonding": 3, "is_polar": true, "nearest_neighbours_Å": {"Si–S": 2.1, "Cu–S": 2.22, "Y–S": 2.76}, "neighbours": {"Y": "8 S at 2.76 to 3.14 Å and 1 Cu at 3.11 Å", "Cu": "3 S at 2.22 Å, 2 Cu at 2.85 Å and 3 Y at 3.11 Å [CuS₃ trigonal plane]", "Si": "4 S (1 at 2.10 and 3 at 2.13 Å) [SiS₄ tetrahedron, angles 105 to 113°]", "S1": "1 Si at 2.10 Å and 3 Y at 2.97 Å", "S2": "1 Cu at 2.22 Å and 4 Y at 2.76 to 3.14 Å", "S3": "1 Si at 2.13 Å and 3 Y (1 at 2.79, 1 at 2.89 and 1 at 3.00 Å)"}, "shortest_distances_of_other_pairs_Å": {"Y–Si": 3.57}, "lowest_mixture_of_other_formulas": [{"formula": "Y2S3", "space_group": "Ia-3", "share_of_atoms": 0.455, "formation_energy_eV_per_atom": -2.408, "structure_is_by_analogy": true}, {"formula": "Y4Si3S12", "space_group": "P2_1/c", "share_of_atoms": 0.324, "formation_energy_eV_per_atom": -1.633, "structure_is_by_analogy": true}, {"formula": "Cu5Si2S7", "space_group": "C2", "share_of_atoms": 0.212, "formation_energy_eV_per_atom": -0.55, "structure_is_by_analogy": true}, {"formula": "Cu4Si", "space_group": "P2_13", "share_of_atoms": 0.009, "formation_energy_eV_per_atom": -0.081, "structure_is_from": "our own calculations"}], "energy_above_that_mixture_meV_per_atom": -30}, "measured": ["Measured: density 4.069 g/cm³ (hexagonal, X-ray density)."], "structure": {"cell": {"a": 9.887, "c": 5.704}, "sites": [["Y", "6c", 0.1291, 0.3574, 0], ["Cu", "2a", 0, 0, 0.4558], ["Si", "2b", "1/3", "2/3", 0.5892], ["S", "2b", "1/3", "2/3", 0.2209], ["S", "6c", 0.0941, 0.2565, 0.4713], ["S", "6c", 0.1072, 0.5835, 0.7375]], "relaxed_in": "r²SCAN", "before_relaxation": {"source": "a calculated one from the Materials Project", "space_group": "P6_3", "cell": {"a": 9.926, "c": 5.707}, "sites": [["Y", "6c", 0.1281, 0.357, 0], ["Cu", "2a", 0, 0, 0.4595], ["Si", "2b", "1/3", "2/3", 0.5877], ["S", "2b", "1/3", "2/3", 0.2175], ["S", "6c", 0.0934, 0.2575, 0.4756], ["S", "6c", 0.1071, 0.5841, 0.7376]]}}, "notes_on_the_results": {"notes": ["Through its 8 S, Y shares faces with 2 Y, edges with 4 Y, 1 Cu and 1 Si, and corners with 6 Y, 2 Cu and 2 Si. Through its 3 S, Cu shares edges with 3 Y, and corners with 6 Y. Through its 4 S, Si shares edges with 3 Y, and corners with 6 Y.", "The formation energy is relative to hcp Y (ferromagnetic in r²SCAN, unlike the real metal; the moments lower that metal by about 40 meV per Y atom), fcc Cu, diamond Si and orthorhombic S₈.", "The Y₂S₃ in the mixture lies 9 meV per atom below a measured form, which is in space group P2_1/m (COD 4030479).", "The Cu₅Si₂S₇ in the mixture lies 8 meV per atom below a measured form, which is in space group Cc (COD 2107232).", "The relaxed crystal is itself among the listed phases, one from the Materials Project, and the Materials Project or the COD lists a sample in its space group.", "No moments survive from a start with parallel spins.", "The band gap is indirect, from a point near k = (0, 0, 0.29) to K. The least direct gap lies at a point near k = (0.32, 0.24, 0). Here k is in the reciprocal axes of the conventional cell."]}, "run_times": {"relaxation_and_ground_state": ["The learned potential PET-MAD, first guess at the structure, which DFT may not use (24 atoms): 14 s on 4 vCPUs (AMD EPYC).", "r²SCAN single point (24 atoms, 36 k-points, spin-polarised): 37 s on 4 vCPUs (AMD EPYC).", "r²SCAN single point (24 atoms, 112 k-points): 11 s on 16 vCPUs (AMD EPYC).", "r²SCAN relaxation (24 atoms, 36 k-points, 5 steps): 14 s on 16 vCPUs (AMD EPYC).", "r²SCAN single point with band energies, 3 runs (24 atoms, 36 k-points): from 14 s (bands at 22 k-points) to 24 s (bands at 55 k-points) on 16 vCPUs (AMD EPYC), summing to 54 s.", "Together these used 24 vCPU-minutes."]}}